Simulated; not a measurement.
{"material": "amorphous Sn₇₅Zn₁₈Ga₇ oxide", "family": "amorphous oxide semiconductors", "design": {"base": "Sn", "second": "Ga", "second_percent": 7, "third": "Zn", "third_percent": 18, "fourth": null, "fourth_percent": 0}, "nominal_atomic_percent": {"Ga": 2.51, "O": 64.09, "Sn": 26.93, "Zn": 6.46}, "method": "One cell of this glass, which learned potentials quenched from the melt and DFT then relaxed. One cell's values scatter about the glass's. Springs kept the hot anions from pairing. So fast a quench leaves more disorder than a real glass has, and the composition may really crystallise or unmix. VASP then calculated the cells in r²SCAN+rVV10 at one k-point, without spin. A cell counts as relaxed if no force is over 0.15 eV/Å. A learned potential proposes how the ions follow a strain or a field, and directions in which it slides are pinned. That can leave one cell's modulus a fifth too high. The moduli are Voigt's averages, an upper bound. Neighbours are counted within 1.32 times the cation's usual distance to its three nearest anions, and their means are over the cations. The mean bond length averages each kind of bond's median. The formation energy is from the elements' crystals and molecules, whose runs had their own cutoff and k-meshes, with no correction. The electrons' responses are plain r²SCAN's. ε∞ is from our DFT code, by perturbation theory on a 3×3×3 mesh, with the cells as VASP had relaxed them. The ions' part of κ is VASP's, with Born charges from a finite field at one k-point. The spectrum is VASP's, of independent electrons on a 3×3×3 mesh, with the empty bands raised by HSE06's shift. Tauc's line is fitted where α is 30,000 to 200,000 per cm, and no gap is given where it ends well below the cells' lowest transitions. The index is at 633 nm, from our DFT code's ε∞, with that spectrum's dispersion.", "check_against_measurements": {"summary": "Against measurements on dense films and bulk glasses of oxides and oxynitrides, this method's mean error, and its root-mean-square error in a change, were: density 1% low and 5% (45 cases); Young's modulus 18% low and 21% (29 cases); index 1% high and 3% (34 cases); dielectric constant κ 3% low and 37% (76 cases); Tauc gap 13% low and 23% (31 cases, and 1 with no value). Over amorphous materials of all sorts, they were 1% high and 2% for 50 bond lengths, and 1% high and 13% for 53 coordination numbers. No formation energy or thermal conductivity was compared. Those cases had ε∞ from VASP's finite field at one k-point, so the index and κ with our DFT code's ε∞ haven't been compared with measurements.", "properties": {"density": {"bar": "met", "least_change_taken_as_resolved": "12%"}, "Young's modulus": {"bar": "missed, with an error in a change of 21% (23% among films), against a bar of 11% and 64% for predicting no change", "least_change_taken_as_resolved": "26%"}, "refractive index": {"bar": "missed, with an error in a change of 4.1% among films, against a bar of 3.5% and 19% for predicting no change", "least_change_taken_as_resolved": "7%"}, "dielectric constant κ": {"bar": "missed, with an error in a change of 37% (45% among films), against a bar of 15% and 90% for predicting no change", "least_change_taken_as_resolved": "57%"}, "mean bond length": {"bar": "missed, with an error in a change of 2.7% among films, against a bar of 2% and 22% for predicting no change", "least_change_taken_as_resolved": "4%"}, "mean coordination number": {"bar": "missed, with an error in a change of 13% (15% among films), against a bar of 10% and 69% for predicting no change", "least_change_taken_as_resolved": "17%"}}}, "atoms_in_the_cell": {"Ga": 2, "O": 63, "Sn": 27, "Zn": 6}, "density_g_per_cm3": 6.381, "youngs_modulus_gpa": 116.874, "mean_coordination": 5.686, "mean_bond_length_angstrom": 2.058, "formation_energy_ev_per_atom": -1.732, "static_dielectric_constant": 13.658, "refractive_index": 2.113, "tauc_gap_ev": 2.258, "bulk_modulus_gpa": 112.834, "shear_modulus_gpa": 44.025, "electronic_dielectric_constant": 4.239, "hse06_gap_between_levels_at_gamma_ev": 2.181, "failures": [], "structure_from_the_learned_potential": {"cubic_cell_side_angstrom": 10.751, "positions_angstrom": {"Ga": [[8.109, 9.23, 2.601], [8.87, 3.495, 5.19]], "O": [[5.399, 4.237, 10.341], [9.341, 4.927, 6.332], [3.01, 9.646, 7.349], [4.655, 5.392, 3.724], [6.494, 5.024, 2.075], [8.258, 0.093, 1.364], [9.661, 8.955, 3.884], [0.731, 5.389, 10.018], [0.894, 6.566, 1.739], [7.736, 10.424, 7.013], [7.874, 4.139, 8.562], [9.413, 6.606, 8.574], [4.382, 3.107, 2.054], [2.48, 1.446, 7.295], [4.049, 10.613, 4.43], [7.096, 9.913, 4.264], [5.06, 1.858, 9.482], [9.377, 5.582, 3.325], [4.959, 8.323, 3.713], [10.634, 9.174, 7.406], [5.806, 7.164, 0.329], [1.673, 9.345, 5.155], [3.435, 6.815, 1.995], [6.089, 1.457, 3.741], [10.485, 1.082, 2.628], [5.476, 8.757, 6.391], [6.342, 5.895, 5.758], [2.224, 1.59, 1.512], [3.083, 9.202, 0.276], [7.831, 2.927, 0.817], [7.796, 3.491, 3.698], [10.694, 3.412, 4.754], [7.347, 7.407, 3.215], [6.47, 6.863, 8.366], [1.188, 9.361, 2.228], [1.442, 6.257, 7.326], [0.516, 8.138, 10.13], [3.419, 6.922, 5.373], [4.924, 3.281, 5.25], [2.703, 0.768, 9.803], [4.16, 5.06, 7.893], [5.555, 9.889, 9.12], [10.246, 3.403, 1.762], [1.88, 1.324, 4.35], [9.242, 8.158, 1.513], [6.399, 9.238, 1.672], [7.761, 1.161, 9.615], [0.151, 0.585, 10.543], [8.088, 2.165, 6.224], [2.497, 3.355, 9.952], [2.505, 4.499, 5.289], [1.941, 4.256, 2.53], [0.862, 6.5, 4.464], [10.677, 1.089, 7.872], [0.749, 3.844, 7.847], [10.135, 2.855, 9.917], [3.192, 6.441, 9.877], [5.129, 0.593, 1.071], [8.048, 7.895, 6.416], [5.106, 0.984, 6.648], [7.986, 8.99, 9.706], [10.339, 0.218, 5.436], [8.957, 5.589, 0.226]], "Sn": [[0.991, 2.631, 3.154], [3.87, 2.235, 0.407], [8.432, 4.555, 1.968], [9.298, 7.572, 10.39], [5.528, 6.842, 2.25], [1.73, 10.565, 0.7], [2.621, 5.843, 3.601], [4.095, 0.396, 8.282], [6.86, 8.804, 7.955], [6.73, 10.42, 0.004], [5.185, 6.042, 9.609], [6.802, 2.966, 9.775], [1.127, 2.056, 9.067], [10.311, 7.239, 3.05], [2.158, 7.511, 0.524], [5.736, 3.537, 3.372], [4.45, 5.171, 5.879], [9.486, 1.628, 0.822], [3.623, 8.905, 5.471], [6.592, 7.802, 4.992], [6.766, 0.816, 5.564], [5.348, 10.445, 2.946], [9.742, 4.672, 9.185], [0.615, 4.976, 5.938], [0.588, 10.411, 3.808], [1.13, 10.603, 6.788], [2.267, 5.026, 8.719]], "Zn": [[7.825, 5.907, 7.164], [9.319, 9.342, 5.976], [8.8, 1.101, 7.874], [3.581, 1.716, 5.375], [0.492, 7.632, 8.178], [0.797, 4.688, 1.022]]}}, "structure_relaxed_by_dft": {"cubic_cell_side_angstrom": 10.728, "positions_angstrom": {"Ga": [[8.091, 9.227, 2.603], [8.86, 3.484, 5.196]], "O": [[5.368, 4.223, 10.338], [9.34, 4.911, 6.355], [2.995, 9.615, 7.341], [4.657, 5.368, 3.717], [6.482, 5.014, 2.061], [8.224, 0.091, 1.367], [9.651, 8.936, 3.886], [0.72, 5.384, 9.98], [0.885, 6.555, 1.718], [7.724, 10.398, 7.006], [7.824, 4.137, 8.549], [9.399, 6.611, 8.552], [4.37, 3.093, 2.066], [2.486, 1.451, 7.246], [4.049, 10.601, 4.444], [7.087, 9.882, 4.263], [5.028, 1.86, 9.456], [9.362, 5.577, 3.333], [4.933, 8.308, 3.702], [10.621, 9.155, 7.38], [5.8, 7.155, 0.324], [1.673, 9.321, 5.125], [3.431, 6.797, 1.994], [6.108, 1.445, 3.713], [10.44, 1.077, 2.62], [5.458, 8.733, 6.382], [6.332, 5.876, 5.741], [2.211, 1.577, 1.5], [3.11, 9.196, 0.29], [7.797, 2.922, 0.822], [7.792, 3.486, 3.693], [10.682, 3.404, 4.744], [7.337, 7.384, 3.204], [6.447, 6.849, 8.349], [1.199, 9.338, 2.218], [1.455, 6.245, 7.309], [0.532, 8.152, 10.117], [3.42, 6.894, 5.369], [4.94, 3.258, 5.247], [2.664, 0.754, 9.75], [4.158, 5.032, 7.882], [5.531, 9.863, 9.098], [10.225, 3.401, 1.749], [1.882, 1.317, 4.316], [9.223, 8.146, 1.514], [6.363, 9.214, 1.672], [7.732, 1.153, 9.606], [0.123, 0.582, 10.525], [8.062, 2.164, 6.231], [2.483, 3.352, 9.947], [2.513, 4.46, 5.285], [1.942, 4.247, 2.522], [0.872, 6.479, 4.454], [10.655, 1.079, 7.856], [0.773, 3.822, 7.818], [10.095, 2.852, 9.88], [3.185, 6.436, 9.857], [5.098, 0.597, 1.056], [8.034, 7.87, 6.4], [5.12, 0.982, 6.653], [7.964, 8.969, 9.691], [10.314, 0.238, 5.419], [8.93, 5.587, 0.221]], "Sn": [[0.981, 2.624, 3.137], [3.85, 2.246, 0.409], [8.421, 4.557, 1.967], [9.292, 7.569, 10.37], [5.521, 6.831, 2.245], [1.715, 10.535, 0.671], [2.63, 5.818, 3.6], [4.081, 0.396, 8.258], [6.845, 8.784, 7.936], [6.701, 10.38, 0.003], [5.173, 6.025, 9.592], [6.771, 2.953, 9.762], [1.114, 2.061, 9.04], [10.301, 7.229, 3.043], [2.169, 7.51, 0.532], [5.74, 3.524, 3.364], [4.45, 5.142, 5.872], [9.445, 1.628, 0.82], [3.613, 8.877, 5.466], [6.579, 7.782, 4.98], [6.758, 0.811, 5.552], [5.315, 10.431, 2.934], [9.699, 4.673, 9.156], [0.629, 4.964, 5.927], [0.576, 10.393, 3.793], [1.129, 10.587, 6.759], [2.267, 5.015, 8.704]], "Zn": [[7.803, 5.895, 7.145], [9.295, 9.324, 5.964], [8.778, 1.098, 7.868], [3.569, 1.733, 5.37], [0.508, 7.624, 8.164], [0.809, 4.677, 1.003]]}}, "run_times": ["r²SCAN response to a field in our DFT code, 4 runs (98 to 100 atoms): 27 to 30 s each on one H100."]}